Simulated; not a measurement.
{"formula": "Eu2H5", "space_group": "I4_1/amd", "property": "magnetic ground state among collinear orders", "method": {"name": "r²SCAN", "program": "dft", "known_error": "On compounds whose moments are Eu's in our tests, it told rightly whether a magnet has a net moment or is an antiferromagnet in 40 of 65, gave a net moment to 25 of the 51 antiferromagnets, and gave moments to all 6 that have no magnetic order. Its competing phases and elements may have used any of our builds. Put on one zero, their energies agreed within 0.13 meV per atom in nine of ten, but about one magnetic run in fifty ended in another state."}, "notes": ["The moments are spins alone, and a site's is that within a sphere whose radius is about 0.4 of its atom's shortest bond.", "A label such as H1 counts that element's sites, in the structure's order.", "The polarisation is averaged over about 0.1 eV.", "r²SCAN can make the volume of a compound of divalent Eu 5% too small. It also binds trivalent Eu too weakly, by about 0.6 eV for each Eu atom beyond its usual error, in our test against measurement.", "r²SCAN can choose the wrong magnetic order in a metal."], "caution": "Some of these results are doubtful; see the notes after them.", "structure": {"origin_choice": 2, "cell": {"a": 5.491, "c": 10.751}, "sites": [["Eu", "8e", 0, 0.25, 0.1101], ["H", "4a", 0, 0.75, 0.125], ["H", "16f", 0.2816, 0, 0]], "relaxed_in": "r²SCAN", "starting_structure": "a calculated one, made by putting other elements into a structure from the Materials Project or the Crystallography Open Database and relaxing it with the learned potential PET-OMat"}, "values": {"magnetic_order": "ferromagnetic", "kind_of_order_is_decided_in_this_method": true, "net_moment_μB_per_formula_unit": 13.0, "magnetisation_T": 1.87, "site_moments_μB": {"Eu": 6.36, "H1": -0.05, "H2": -0.04}, "spin_polarisation_at_fermi_level_percent": 100, "whole_band_gap_of_the_insulating_spin_eV": 1.68, "list_of_orders": [{"order": "parallel spins", "energy_meV_per_magnetic_atom": 0}, {"order": "spins opposed in half of the Eu–Eu pairs at 3.63 Å and none at 3.90 Å", "energy_meV_per_magnetic_atom": 8.0}, {"order": "spins opposed in all of the Eu–Eu pairs at 3.63 Å and half at 3.90 Å", "energy_meV_per_magnetic_atom": 8.8}, {"order": "spins opposed in 1/4 of the Eu–Eu pairs at 3.63 Å and half at 3.90 Å", "energy_meV_per_magnetic_atom": 10.8}]}, "ground_state": {"method": "r²SCAN", "program": "dft", "energy_above_hull_meV_per_atom": 0}, "notes_on_the_results": {"notes": ["By their coarse meshes of k-points, the list's energies can be several meV off.", "Its Eu has a moment of about 6 μB, which marks it as trivalent, or nearly so. The real trivalent ion has no moment in its ground state, since its orbital moment, which is left out here, cancels its spin. r²SCAN also puts its one empty majority-spin 4f level at or just above the Fermi level, which closes any real gap or makes it far too narrow.", "This is the lowest state found from 11 collinear starts. The list's distances and energies, per Eu, are from rougher runs with fewer k-points, on the structure relaxed from parallel spins. With the two compared states relaxed and with the full k-points, the best other state of short period (spins opposed in half of the pairs at 3.63 Å and all at 3.90 Å) lies 18.4 meV per Eu higher. An order that turns over less often, as with two layers up and two down, or unevenly, as with one spin in four, lies closer to parallel spins, at +8.2 meV per Eu with the full k-points, but isn't counted as the best other state. At least one more order whose period is longer than the shortest in its direction lies closer too, and isn't counted either. The list leaves out further states, from +17.0 up.", "It is a half-metal, with its gap in the minority spin. r²SCAN puts europium's filled 4f states too high, which often closes a gap, and then makes its magnetic order and spin polarisation unreliable. In that functional the crystal's electrons nearly fill whole bands, so the real one may well be a semiconductor."]}}